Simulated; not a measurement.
{"formula": "Ta2Nb10InSn3", "space_group": "Pmmm", "property": "orbital make-up of the electronic states", "method": {"name": "r²SCAN, with Löwdin's projections of the states", "program": "our DFT code", "known_error": "In our tests on 61 crystals, our DFT code and VASP agreed within 0.05 eV on a centre and 1 point on a share nine times in ten, but another choice of orbitals often changes a share by 10 to 60% of itself, and typically moves a centre by 0.1 eV, or by 0.3 for an early metal's d and 0.7 for a metal's p."}, "notes": ["Our DFT code projects the states on free atoms' orbitals, made orthogonal by Löwdin's method, and our own script averages over energy, so counts and shares are approximate.", "A shell's centre is the mean energy of the middle 80% of its filled states, over all its element's atoms, and its marks are the means around their 10% and 90% points. Its count includes its share of the bonds, so a formally empty shell has one too.", "Energies are from the Fermi level, and states are counted down to −17 eV. A shell may have gaps between its marks, so its centre is a mean and needn't be a level. Weight in a distant band can pull a mark far out, and the centre too.", "Densities of states are of both spins, and are converged to about 5%, except beside narrow peaks and in dips. Those at the Fermi level are averaged over about 0.1 eV, so beside a steep edge they take in its tail.", "The rest of the states lies in shells that aren't named, such as most elements' outer s, or in no orbital, as between the atoms. Most metals' empty p shells aren't projected on, so their neighbours' counts and shares take in part of that weight.", "These states are calculated without spin–orbit coupling, which would split In 5p, Sn 5p and Ta 5d."], "structure": {"cell": {"a": 5.286, "b": 5.371, "c": 10.516}, "sites": [["Ta", "2m", 0, 0.2504, 0], ["Nb", "2n", 0, 0.2513, 0.5], ["Nb", "2s", 0.5, 0, 0.1238], ["Nb", "2s", 0.5, 0, 0.3782], ["Nb", "4x", 0.2408, 0.5, 0.2483], ["In", "1h", 0.5, 0.5, 0.5], ["Sn", "1f", 0.5, 0.5, 0], ["Sn", "2q", 0, 0, 0.25]], "relaxed_in": "r²SCAN", "starting_structure": "a calculated one, made by putting other elements into a structure from the Materials Project or the Crystallography Open Database and relaxing it with the learned potential PET-OMat"}, "values": {"filled_shells": {"Ta 5d": {"electrons_per_atom": 4.0, "centre_eV": -1.86, "lower_mark_eV": -4.4, "upper_mark_eV": -0.3}, "Nb 4d": {"electrons_per_atom": 4.3, "centre_eV": -1.76, "lower_mark_eV": -4.1, "upper_mark_eV": -0.3}, "In 5s": {"electrons_per_atom": 1.0, "centre_eV": -6.45, "lower_mark_eV": -6.9, "upper_mark_eV": -3.5}, "In 5p": {"electrons_per_atom": 2.3, "centre_eV": -2.44, "lower_mark_eV": -4.3, "upper_mark_eV": -0.6}, "Sn 5s": {"electrons_per_atom": 1.2, "centre_eV": -8.4, "lower_mark_eV": -9.1, "upper_mark_eV": -5.4}, "Sn 5p": {"electrons_per_atom": 2.9, "centre_eV": -3.27, "lower_mark_eV": -4.9, "upper_mark_eV": -1.1}}, "states_at_the_fermi_level_per_eV_per_atom": 1.3, "mean_states_per_eV_per_atom_in_ranges_from_the_fermi_level": {"−1.5 to 0 eV": 1.02, "−0.3 to 0 eV": 1.35, "0 to 0.3 eV": 0.97, "0 to 1.5 eV": 0.52}, "shares_at_the_fermi_level_percent": {"Nb 4d": 72, "Ta 5d": 12, "Sn 5p": 5, "In 5p": 2, "Sn 5s": 1, "the rest": 8}, "states_at_the_fermi_level_per_eV_per_atom_of_its_element": {"Ta 5d": 1.3, "Nb 4d": 1.49, "In 5s": 0.032, "In 5p": 0.48, "Sn 5s": 0.037, "Sn 5p": 0.33}}, "ground_state": {"method": "r²SCAN", "program": "our DFT code", "energy_above_hull_meV_per_atom": 33, "magnetic_order": "none"}, "notes_on_the_results": {"notes": ["Within 1.5 eV of the Fermi level the density of states, per eV and atom and averaged over about 0.1 eV, is highest (1.46) at −0.10 eV. It stays above half of that from −0.78 to +0.23 eV. Within 1.5 eV of the Fermi level it is lowest (0.27) at +0.50 eV."]}, "run_times": {"this_property": ["Our DFT code, r²SCAN single point with density of states (16 atoms, 196 k-points, 1,092-point k-mesh for the density of states): 52 s on 16 vCPUs (AMD EPYC)."]}}